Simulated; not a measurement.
{"formula": "ScInS3", "space_group": "Cmc2_1", "property": "point defect", "of": {"defect": "V on Sc's site"}, "method": {"name": "HSE06 supercell at one k-point, with the atoms held where r²SCAN+rVV10 left them after a search in PBEsol, and corrected for its size", "program": "VASP 6.6.1, with our DFT code for the band gap and the permittivities, and pydefect 0.10.1 for the correction", "known_error": "Twelve levels of V to Ni in five semiconductors, none an oxide or halide, lay 0.2 eV too near the valence band on average and up to 0.75."}, "notes": ["Charges from +2 to −2 were calculated, in a supercell of 50 atoms whose images lie 10.0 Å apart. There, at one mean-value k-point, away from Γ, VASP relaxed 30 defect structures with PBEsol, and then, with r²SCAN+rVV10, the best at each charge that the defect held. A relaxation stops, often at its first step in the second functional, once it is predicted to gain under 4 meV more in the first or 8 meV in the second, and that gain is counted. One that runs out of steps may have up to 50 meV left. The size correction (after Kumagai and Oba) uses a static permittivity of 7.9 to 15.0 by axis.", "VASP then ran HSE06 on five of the defect's structures and on the perfect cell, with the atoms held. Those are the states that were stable in r²SCAN or might become so, with any other spin that lay lowest in PBEsol but that neither of the two could hold, and the hybrid hasn't tested any other charge. The valence-band top is the perfect cell's highest level, moved by r²SCAN's step from its k-point to the true top, and the gap of 2.7 eV is HSE06's by our DFT code.", "Where V has a partly filled d or f shell, its levels are less sure, since its structures and spins come from semilocal functionals, and a hybrid too can misplace such a shell.", "Only the nearest neighbours are listed, so longer bonds may be left out.", "The remaining notes are on the crystal's structure and ground state.", "The gap in r²SCAN+rVV10 is typically 20 to 30% too narrow, by our tests."], "caution": "Some of these results are doubtful; see the notes after them.", "values": {"host_band_gap_eV": 2.67, "stable_charges": [0, -1], "transition_levels": [{"charges": "0/-1", "above_valence_band_eV": 1.47, "below_conduction_band_eV": 1.2}]}, "structure": {"cell": {"a": 3.87, "b": 19.009, "c": 6.332}, "sites": [["Sc", "4a", 0, 0.1698, 0], ["In", "4a", 0, 0.3897, 0.0615], ["S", "4a", 0, 0.0602, 0.7466], ["S", "4a", 0, 0.2738, 0.2669], ["S", "4a", 0, 0.3924, 0.682]], "relaxed_in": "r²SCAN+rVV10", "starting_structure": "a calculated one from the Alexandria database"}, "ground_state": {"method": "r²SCAN+rVV10", "program": "our DFT code", "energy_above_hull_meV_per_atom": 52, "magnetic_order": "none"}, "notes_on_the_results": {"notes": ["As the Fermi level rises through the gap, the defect's charge goes from 0 to −1. (0/−1) lies 1.47 eV above the valence-band top and 1.20 eV below the conduction-band bottom. No positive state was found to be stable in the gap (though the crossing (+1/0) lies only 0.07 eV inside the valence band).", "Counting from the valence-band top, the study from r²SCAN+rVV10's energies, in the same gap, has (+1/0) at 0.29 eV; (0/−1) at 1.46 eV.", "At a charge of 0, with two unpaired electrons and 91% of the atoms' spin on one V, it has 6 S at 2.40 to 2.58 Å, where Sc had 6 S at 2.54 to 2.66 Å. At a charge of −1, with three unpaired electrons and 92% of the atoms' spin on one V, it has 6 S at 2.49 to 2.59 Å, where Sc had 6 S at 2.54 to 2.66 Å.", "HSE06 often makes so wide a gap too narrow, by a few tenths of an eV or, in the widest, by over 2 eV, so levels may lie further from one edge or both than is given, and one just inside the true gap may be missed."]}, "run_times": {"this_property": ["Our DFT code, r²SCAN single point, 2 runs (10 atoms): 6 s (36 k-points) and 12 s (200 k-points) on 4 vCPUs (AMD EPYC).", "Our DFT code, r²SCAN single point with band energies, 2 runs (10 atoms, 36 k-points): 6 s (bands at 14 k-points) and 23 s (bands at 62 k-points) on 4 vCPUs (AMD EPYC).", "Our DFT code, HSE06 single point with band energies (10 atoms, 36 k-points, bands at 1 k-point): 43 s on 16 vCPUs (AMD EPYC).", "Our DFT code, r²SCAN single point with band energies (10 atoms, 135 k-points, bands at 4 k-points): 14 s on 4 vCPUs (AMD EPYC).", "Our DFT code, r²SCAN DFPT Γ-point phonons, permittivity and Born charges with their ground state (10 atoms, 60 k-points, further k-points of its own for the field's response): 54 s on 16 vCPUs (AMD EPYC).", "pydefect, finite-size charge corrections, 30 runs: 2 to 3 s each on 4 vCPUs (AMD EPYC), summing to 79 s.", "Its runs, timed or not, include those on the perfect crystal, and the semilocal search for the defect's structures."]}}